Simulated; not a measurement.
{"formula": "MgNiCo5O12", "space_group": "P1", "property": "magnetic ordering temperature, exchange couplings and magnons", "method": {"name": "r²SCAN+U+rVV10 (U = 2.4 eV on Ni and 2.3 eV on Co) fit to collinear orders' energies, with a classical Monte Carlo", "program": "The DFT code and UppASD 6.0.2", "known_error": "On oxides and fluorides with a U it was mostly too low, and came within a quarter of the measured ordering temperature for 7 of 9 in our first test but only 1 of 11 in a second, where it gave 0.1 to 2 times the measured one, and it was far too high for a ferromagnetic iodide."}, "notes": ["These values belong to the calculated collinear order, which may well not be the real one, and another order would have others.", "The couplings are from the energies of collinear orders, with the relaxed crystal held. 53 runs were made, in cells of up to 38 atoms. The k-meshes have 24 to 60 points.", "The model leaves out anisotropy, which can hold a collinear order against a small gain.", "The Curie–Weiss temperature is much rougher than an ordering temperature, and can have the wrong sign where couplings compete.", "A coupling's neighbours are the number of such pairs that an atom of its first site has, on average.", "With the same couplings, quantum spins S would have mean-field and Curie–Weiss temperatures (S + 1)/S times as large as these classical ones.", "With a U the couplings and magnons may still be too strong. Classical spins order too low, which can hide that in the temperature.", "An element's sites are numbered as they come in the structure.", "The remaining notes are on the crystal's structure and ground state.", "In our tests on oxides, the gap in r²SCAN with a U missed measured ones by 0.5 eV on average, and was about as often too wide as too narrow.", "r²SCAN+U+rVV10 can choose the wrong magnetic order, or give one to a crystal that really has none."], "caution": "Some of these results are doubtful; see the notes after them.", "values": {"neel_temperature_K": null, "mean_field_temperature_K": null, "curie_weiss_temperature_K": -80, "model_keeps_the_order": false, "magnon_bandwidth_meV": null, "mean_spins_with_what_they_induce_μB": {"Co2": 1.0, "Co4": 1.0, "Co5": 1.0}, "chief_couplings": [{"pair": "Co2–Co4", "distance_Å": 2.78, "neighbours": 1, "spins": "opposed", "J_meV": -9.6}, {"pair": "Co2–Co4", "distance_Å": 2.78, "neighbours": 1, "spins": "opposed", "J_meV": -9.5}, {"pair": "Co2–Co4", "distance_Å": 2.8, "neighbours": 1, "spins": "parallel", "J_meV": -7.0}, {"pair": "Co2–Co4", "distance_Å": 5.56, "neighbours": 1, "spins": "parallel", "J_meV": 3.7}, {"pair": "Co2–Co5", "distance_Å": 4.62, "neighbours": 1, "spins": "opposed", "J_meV": -0.32}, {"pair": "Co2–Co5", "distance_Å": 5.12, "neighbours": 1, "spins": "parallel", "J_meV": -0.05}, {"pair": "Co2–Co5", "distance_Å": 5.39, "neighbours": 1, "spins": "parallel", "J_meV": -0.08}, {"pair": "Co2–Co5", "distance_Å": 6.07, "neighbours": 1, "spins": "opposed", "J_meV": 0.06}, {"pair": "Co4–Co5", "distance_Å": 4.62, "neighbours": 1, "spins": "opposed", "J_meV": -0.31}, {"pair": "Co4–Co5", "distance_Å": 5.12, "neighbours": 1, "spins": "opposed", "J_meV": -0.05}, {"pair": "Co4–Co5", "distance_Å": 5.39, "neighbours": 1, "spins": "parallel", "J_meV": -0.09}, {"pair": "Co4–Co5", "distance_Å": 6.07, "neighbours": 1, "spins": "opposed", "J_meV": 0.03}, {"pair": "Co2–Co2", "distance_Å": 4.83, "neighbours": 2, "spins": "parallel", "J_meV": -1.0}, {"pair": "Co2–Co2", "distance_Å": 4.83, "neighbours": 2, "spins": "opposed", "J_meV": -0.9}, {"pair": "Co2–Co2", "distance_Å": 4.83, "neighbours": 2, "spins": "opposed", "J_meV": -0.6}, {"pair": "Co4–Co4", "distance_Å": 4.83, "neighbours": 2, "spins": "parallel", "J_meV": -1.0}, {"pair": "Co4–Co4", "distance_Å": 4.83, "neighbours": 2, "spins": "opposed", "J_meV": -0.9}, {"pair": "Co4–Co4", "distance_Å": 4.83, "neighbours": 2, "spins": "opposed", "J_meV": -0.6}, {"pair": "Co5–Co5", "distance_Å": 4.83, "neighbours": 4, "spins": "opposed", "J_meV": -1.1}, {"pair": "Co5–Co5", "distance_Å": 4.83, "neighbours": 2, "spins": "parallel", "J_meV": -0.9}]}, "structure": {"cell": {"a": 4.825, "b": 4.826, "c": 9.331, "alpha": 85.14, "beta": 80.11, "gamma": 60}, "sites": [["Mg", "1a", 0.0889, -0.1592, 0.0021], ["Ni", "1a", 0.1809, 0.8394, 0.7259], ["Co", "1a", 0.0018, 0.1722, 0.2628], ["Co", "1a", 0.3357, 0.5032, 0.2659], ["Co", "1a", 0.5101, 0.1728, 0.7386], ["Co", "1a", 0.6658, 0.8381, 0.2659], ["Co", "1a", 0.844, 0.5061, 0.7367], ["O", "1a", 0.0385, 0.5167, 0.1531], ["O", "1a", -0.0322, 0.8362, 0.3649], ["O", "1a", 0.1394, 0.1588, 0.8436], ["O", "1a", 0.2085, 0.4998, 0.6334], ["O", "1a", 0.3656, 0.8333, 0.1539], ["O", "1a", 0.305, 0.1706, 0.3638], ["O", "1a", 0.4608, 0.5231, 0.8434], ["O", "1a", 0.5546, 0.8357, 0.6334], ["O", "1a", 0.6312, 0.5076, 0.3638], ["O", "1a", 0.7107, 0.1606, 0.1539], ["O", "1a", 0.8726, 0.1817, 0.6331], ["O", "1a", 0.8252, 0.8373, 0.8434]], "relaxed_in": "r²SCAN+U+rVV10 (U = 2.4 eV on Ni and 2.3 eV on Co)", "starting_structure": "a calculated one from the Materials Project"}, "ground_state": {"method": "r²SCAN+U+rVV10", "program": "dft", "energy_above_hull_meV_per_atom": 136, "magnetic_order": "antiferromagnetic"}, "notes_on_the_results": {"notes": ["They are fitted to E = −Σ J e·e over pairs of unit vectors, so a positive J favours parallel spins. There are 29 couplings, out to 6.5 Å, which take in those of longer bonds. Of the couplings, 8 are too small to tell from none, and taken as none. The fit has no separate term for 2 bonds within that reach, the shortest at 5.58 Å, so their couplings are either missing or taken in by others. The fit misses the energies by 0.02 meV per spin, where those energies span 16 meV per spin.", "All of one atom's couplings add up to: Co2 +16.8, Co4 +16.9, Co5 +2.80 meV. In such a sum each counts as positive where it favours this order. In the model, parallel spins lie 16 meV per spin above this order, with the structure held.", "Cooled in UppASD, the model ends in a spiral or canted state, 1.0 meV per spin below this order. That gain is 14.6% of the cooled state's energy. In that state the Co2–Co4 pairs at 2.78 Å that are opposed in this order have a mean cosine of −0.87, and the Co2–Co4 pairs at 2.80 Å that are parallel in this order have a mean cosine of −0.49.", "In a classical Monte Carlo (UppASD) the cooled state orders at 15 K, against 77 K in mean field. Since that state isn't the collinear order that was calculated, neither of its temperatures is given as a value. In one direction its order has next to no stiffness, since its layers or chains are hardly coupled or since couplings cancel, and a lone layer or chain of such spins never quite orders. So the Monte Carlo's figure is only an estimate: the temperature at which the order spreads across the finite sample that was simulated, or across one of its layers. Whether and where the real crystal orders would depend on its anisotropy and on quantum fluctuations, which are left out.", "The remaining notes are on the crystal's structure and ground state.", "The crystal's relaxation moved far from the starting structure.", "The crystal's structure is within 0.1 Å of space group Cm."]}, "run_times": {"this_property": ["r²SCAN+U+rVV10 single point, 53 runs (spin-polarised): from 16 s (19 atoms, 60 k-points) to 1.9 min (38 atoms, 30 k-points) on 16 vCPUs, summing to 56 min.", "UppASD, classical Heisenberg Monte Carlo temperature scan with the model's ground state (6 spins and 42 couplings per cell, supercells of some thousands of spins): 45 s on 16 vCPUs (Intel Xeon).", "Together these used 15 vCPU-hours."]}}